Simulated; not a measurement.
{"formula": "Mg5Pt6Au", "space_group": "Immm", "property": "Mössbauer parameters", "of": {"nucleus": "197Au"}, "method": {"name": "r²SCAN", "program": "dft", "known_error": "Those of linear gold(I) were 11 to 38% too small, and those of square-planar gold(III) up to 1.9 mm/s off, most of all where the measured one is near zero."}, "notes": ["Spin–orbit coupling is left out, which can move the gradients at and beside Pt and Au. In our tests it moved some heavy elements' by next to nothing, and Bi's in Bi₂Se₃ by over half."], "structure": {"cell": {"a": 4.116, "b": 7.365, "c": 12.345}, "sites": [["Mg", "2a", 0, 0, 0], ["Mg", "4i", 0, 0, 0.3432], ["Mg", "4j", 0.5, 0, 0.1709], ["Pt", "4h", 0, 0.2664, 0.5], ["Pt", "8l", 0, 0.2418, 0.1686], ["Au", "2d", 0.5, 0, 0.5]], "relaxed_in": "r²SCAN", "starting_structure": "a guess, made by putting other elements into another crystal's structure, and relaxing or resizing it with learned potentials"}, "values": {"sites": {"Au": {"isomer_shift_mm_per_s": null, "quadrupole_splitting_mm_per_s": -1.14, "Vzz_1e21_V_per_m2": -10.7, "asymmetry": 0.18, "Vzz_axis": "along b"}}}, "ground_state": {"method": "r²SCAN", "program": "dft", "energy_above_hull_meV_per_atom": 10, "magnetic_order": "none"}, "notes_on_the_results": {"notes": ["The parameters are for atoms at rest. Velocities are for the γ ray of 77.3 keV. The splitting has the sign of eQVzz, for the ground level's tabulated quadrupole moment Q of +547 mb (Stone, IAEA, INDC(NDS)-0833, 2021).", "At Au the isomer shift comes out as +1.33 mm/s.", "By Löwdin's projections in the DFT code, Au's d orbitals hold 9.75 electrons, and dxy + dx²−y² − (dxz + dyz)/2 − dz² is +0.03, with z along the axis of Vzz. These counts move charge from anions to cations, so they compare only between sites with like neighbours, and to about 0.03 electron. A positive imbalance makes Vzz more positive, but uneven p orbitals, which aren't counted, often outweigh it.", "The isomer shift is against a source in Pt, from the density at the nucleus by a straight line that is fitted to the measured shifts of 12 sites. It misses those by nearly a fifth of their range, so the shift isn't given as a value."]}, "run_times": {"this_property": ["r²SCAN single point with electric field gradients (12 atoms, 1,080 k-points): 2.0 min on 4 vCPUs (Intel Xeon).", "r²SCAN single point with electric field gradients on a coarser k-mesh as a check (12 atoms, 480 k-points): 24 s on 4 vCPUs (Intel Xeon).", "r²SCAN single point (12 atoms, 480 k-points): 46 s on 4 vCPUs (AMD EPYC).", "Together these used 13 vCPU-minutes."]}}